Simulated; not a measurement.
{"formula": "RbLiBr2", "space_group": "Cmcm", "property": "Seebeck coefficient against doping and temperature", "of": {"carriers": "electrons"}, "method": {"name": "Boltzmann equation at a constant relaxation time, on HSE06's bands with spin–orbit coupling, as our own script fitted them to its levels and r²SCAN's", "program": "The DFT code and BoltzTraP2 26.3.1", "known_error": "In our only tests with gaps over 1 eV in r²SCAN, on three oxides and TiCoSb, whose gaps reach 2.2 eV, it fell short of all 14 measured coefficients, typically by a third."}, "notes": ["BoltzTraP2 interpolated the bands from 349 k-points that symmetry leaves distinct, and misses further points near the edges by about 1 meV.", "Each mass is that of one parabolic band with as many electrons and the same conductivity or Seebeck coefficient.", "The values without an axis are for grains of all orientations side by side.", "While one sign of carrier conducts, the coefficient depends on how the relaxation time changes with energy, and not on its length. The second set of values has scattering in proportion to the density of states, which in doped crystals missed measurements by more, nearly always falling short, and sometimes had the wrong sign.", "The highest power factor is sought among the dopings of 10¹⁷ to 10²¹ per cm³ that give the coefficient the carriers' own sign, and leave the Fermi level within 0.5 eV of the gap.", "Doping only moves the Fermi level in the static crystal's bands, which is crude at 10²¹ per cm³. Phonon drag and polarons are left out, and whether the crystal can be so doped or so heated isn't calculated.", "The remaining notes are on the crystal's structure and ground state.", "The gap of a halide in r²SCAN+rVV10 is typically 25 to 35% too narrow, by our tests."], "caution": "Some of these results are doubtful; see the notes after them.", "values": {"net_doping_per_cm3": [1e+18, 1e+19, 1e+20, 1e+21], "seebeck_coefficient_microvolt_per_K": {"300 K": [-367, -180, -53, null], "600 K": [-457, -263, -100, null], "900 K": [-511, -315, -138, null]}, "seebeck_coefficient_with_scattering_by_density_of_states_microvolt_per_K": {"300 K": [-318, -140, -32, null], "600 K": [-408, -217, -65, null], "900 K": [-460, -265, -95, null]}, "seebeck_coefficient_by_axis_microvolt_per_K": {"a": {"300 K": [-367, -180, -53, null], "600 K": [-458, -264, -100, null], "900 K": [-511, -315, -138, null]}, "b": {"300 K": [-367, -180, -52, null], "600 K": [-457, -263, -99, null], "900 K": [-510, -314, -137, null]}, "c": {"300 K": [-368, -180, -53, null], "600 K": [-458, -264, -100, null], "900 K": [-511, -315, -138, null]}}, "conductivity_over_relaxation_time_1e18_per_ohm_m_s": {"300 K": [0.074, 0.73, 6.9, null], "600 K": [0.072, 0.71, 6.8, null], "900 K": [0.069, 0.69, 6.6, null]}, "conductivity_over_relaxation_time_by_axis_1e18_per_ohm_m_s": {"a": {"300 K": [0.074, 0.74, 7.0, null], "600 K": [0.072, 0.72, 6.8, null], "900 K": [0.07, 0.7, 6.7, null]}, "b": {"300 K": [0.073, 0.72, 6.8, null], "600 K": [0.071, 0.7, 6.6, null], "900 K": [0.068, 0.68, 6.5, null]}, "c": {"300 K": [0.074, 0.74, 6.9, null], "600 K": [0.072, 0.72, 6.8, null], "900 K": [0.07, 0.69, 6.7, null]}}, "fermi_level_above_the_conduction_band_bottom_eV": {"300 K": [-0.04, 0.03, 0.2, null], "600 K": [-0.15, -0.02, 0.19, null], "900 K": [-0.27, -0.08, 0.17, null]}, "conductivity_mass_in_electron_masses": {"300 K": [0.38, 0.38, 0.41, null], "600 K": [0.39, 0.4, 0.42, null], "900 K": [0.41, 0.41, 0.43, null]}, "seebeck_mass_in_electron_masses": {"300 K": [0.37, 0.38, 0.38, null], "600 K": [0.38, 0.38, 0.39, null], "900 K": [0.38, 0.38, 0.39, null]}, "highest_power_factor_over_relaxation_time_1e10_W_per_m_K2_s": {"300 K": 2.5, "600 K": 7.0, "900 K": 13}, "doping_at_that_power_factor_per_cm3": {"300 K": 2e+19, "600 K": 6e+19, "900 K": 1e+20}, "seebeck_coefficient_at_that_power_factor_microvolt_per_K": {"300 K": -130, "600 K": -134, "900 K": -135}, "gap_of_these_bands_eV": 5.46}, "structure": {"cell": {"a": 4.334, "b": 15.041, "c": 7.524}, "sites": [["Rb", "4c", 0, 0.3733, 0.25], ["Li", "4c", 0, 0.1083, 0.25], ["Br", "4a", 0, 0, 0], ["Br", "4c", 0, 0.6962, 0.25]], "relaxed_in": "r²SCAN+rVV10", "starting_structure": "a measured one from the Crystallography Open Database"}, "ground_state": {"method": "r²SCAN+rVV10", "program": "dft", "energy_above_hull_meV_per_atom": 1, "magnetic_order": "none"}, "notes_on_the_results": {"notes": ["The bands are r²SCAN's, corrected by a fit to HSE06's own levels at 53 k-points. Near the edges the fit misses a point that is left out of it by about 1 meV, on average.", "The bands have a gap of 5.46 eV, against a gap of 4.98 eV in r²SCAN with spin–orbit coupling.", "Within 0.3 eV of their bottom, the conduction bands have minima at Γ (one valley).", "A null Seebeck coefficient at one doping is where the Fermi level would lie over 0.5 eV beyond the gap, which wasn't calculated."]}, "run_times": {"this_property": ["r²SCAN single point, 2 runs (8 atoms): 7 s (48 k-points) and 9 s (160 k-points) on 4 vCPUs (AMD EPYC).", "r²SCAN single point with band energies, 2 runs (8 atoms, 48 k-points): 7 s (bands at 4 k-points) and 12 s (bands at 71 k-points) on 4 vCPUs (AMD EPYC).", "r²SCAN+SOC single point with band energies, 5 runs (8 atoms, 48 k-points): from 7 s (bands at 12 k-points) to 16 s (bands at 128 k-points) on 16 vCPUs (AMD EPYC), summing to 65 s.", "Gaussian-process model of a hybrid's correction to the bands, 3 runs: 2 to 3 s each on 4 vCPUs (Intel Xeon), summing to 8 s.", "HSE06+SOC single point with band energies, 2 runs (8 atoms, 36 k-points, light settings): 56 s (bands at 18 k-points) and 64 s (bands at 23 k-points) on 16 vCPUs (AMD EPYC).", "BoltzTraP2, band interpolation and Boltzmann transport (8 atoms, 10 bands, 349 irreducible k-points): 5 s on 4 vCPUs (Intel Xeon).", "BoltzTraP2, band interpolation and search for valleys (8 atoms, 10 bands, 349 irreducible k-points): 2 s on 4 vCPUs (Intel Xeon).", "Together these used 53 vCPU-minutes."]}}